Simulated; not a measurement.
{"formula": "MnFe2Pd5", "space_group": "Pbam", "property": "magnetic ground state among collinear orders", "method": {"name": "r²SCAN", "program": "dft", "known_error": "On metals of V to Ni other than oxides and halides in our tests, it told rightly whether a magnet has a net moment or is an antiferromagnet in 82 of 96, made strong magnets' net moments 14% too large on average, and gave moments to 13 of 22 that have no magnetic order. Its competing phases and elements may have used any of our builds. Put on one zero, their energies agreed within 0.13 meV per atom in nine of ten, but about one magnetic run in fifty ended in another state."}, "notes": ["The moments are spins alone, and a site's is that within a sphere whose radius is about 0.4 of its atom's shortest bond.", "A label such as Pd1 counts that element's sites, in the structure's order.", "r²SCAN puts the magnetic metals Cr, Fe and Co too low in energy beside many of their compounds, so one that has been made can seem unstable, most of all where that element is among its competing phases.", "Plain r²SCAN's moments in the antiferromagnetic metals that we tested were about right where the measured ones are large, but 1 to 2 μB too high where those are about 2 μB or less. Plain r²SCAN also gives moments, small or large, to many metals that have no magnetic order."], "caution": "Some of these results are doubtful; see the notes after them.", "values": {"magnetic_order": "antiferromagnetic", "kind_of_order_is_decided_in_this_method": true, "net_moment_μB_per_formula_unit": 0.0, "site_moments_μB": {"Mn": [4.08, -4.08], "Fe": [3.48, -3.48], "Pd1": [0.08, -0.08], "Pd3": [0.16, -0.16]}, "list_of_orders": [{"order": "spins opposed in 3/4 of the Fe–Mn pairs at 2.93 Å, half of the Fe–Fe pairs at 3.68 Å and half of the Mn–Mn pairs at 6.03 Å", "energy_meV_per_magnetic_atom": -48}, {"order": "spins opposed in half of the Fe–Mn pairs at 2.93 Å, none of the Fe–Fe pairs at 3.68 Å and none of the Mn–Mn pairs at 6.03 Å", "energy_meV_per_magnetic_atom": -47}, {"order": "the ground state's order (spins opposed in half of the Fe–Mn pairs at 2.93 Å, none of the Fe–Fe pairs at 3.68 Å and all of the Mn–Mn pairs at 6.03 Å)", "energy_meV_per_magnetic_atom": -47}, {"order": "spins opposed in all of the Fe–Mn pairs at 2.93 Å, half of the Fe–Fe pairs at 3.68 Å and half of the Mn–Mn pairs at 6.03 Å", "energy_meV_per_magnetic_atom": -47}, {"order": "Fe opposed to Mn (spins opposed in all of the Fe–Mn pairs at 2.93 Å, none of the Fe–Fe pairs at 3.68 Å and none of the Mn–Mn pairs at 6.03 Å)", "energy_meV_per_magnetic_atom": -10.9}, {"order": "parallel spins", "energy_meV_per_magnetic_atom": 0}]}, "structure": {"cell": {"a": 5.384, "b": 10.66, "c": 4.018}, "sites": [["Mn", "2a", 0, 0, 0], ["Fe", "4h", 0.2013, 0.3652, 0.5], ["Pd", "2c", 0, 0.5, 0], ["Pd", "4g", 0.0582, 0.7567, 0], ["Pd", "4h", 0.209, 0.115, 0.5]], "relaxed_in": "r²SCAN", "starting_structure": "a calculated one from the Alexandria database"}, "ground_state": {"method": "r²SCAN", "program": "dft", "energy_above_hull_meV_per_atom": 37}, "notes_on_the_results": {"notes": ["By their coarse meshes of k-points, the list's energies can be several meV off.", "Spins are opposed in half of the Fe–Mn pairs at 2.95 Å and in none of the Fe–Fe pairs at 3.60 Å.", "This is the lowest state found from 28 collinear starts. The list's distances and energies, per Mn or Fe atom, are from rougher runs with fewer k-points, on the structure relaxed from parallel spins. With the two compared states relaxed and with the full k-points, this state lies 54 meV per Mn or Fe atom below parallel spins. The order that is lowest in the list has no final run to set against this one, so the pattern of the opposed spins is in doubt. The list leaves out further states, from −36 up.", "By our own fit to the orders' energies, the couplings compete. So a non-collinear order, which this search leaves out, may be lower.", "In its magnetic order, a distortion shifts atoms by up to 0.02 Å, which is averaged out in the structure that is given."]}}